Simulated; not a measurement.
{"formula": "Ag2Si2O5", "space_group": "Pbcn", "property": "Bader charges", "method": {"name": "r²SCAN, with Bader's analysis of the density", "program": "our DFT code", "known_error": "In our tests on over 100 crystals, our DFT code's and VASP's mean charges of an element differed by 0.01 e in the median, and by about 0.3 e at most, in perchlorates, where our DFT code's match a calculation with all the electrons."}, "notes": ["Sites are numbered by element in the order of the structure's list, and are given only where an element's atoms differ by 0.05 e or more.", "A Bader charge is not an oxidation state: in a salt it's usually smaller, and in an alloy it also counts how the atoms share the space.", "Our own script averages the atoms' charges, and gives any maximum of the density on a bond between two like atoms of a non-metal or metalloid to those atoms.", "The remaining notes are on the crystal's structure and ground state.", "r²SCAN puts Cu's and Ag's filled d levels too high, so such a compound's gap is typically 0.8 to 1.5 eV too narrow, and can close."], "structure": {"cell": {"a": 6.337, "b": 4.922, "c": 16.201}, "sites": [["Ag", "8d", 0.1163, 0.2285, 0.0384], ["Si", "8d", 0.1076, 0.2352, 0.8381], ["O", "4c", 0, 0.7037, 0.25], ["O", "8d", 0.0453, 0.3041, 0.586], ["O", "8d", 0.1751, 0.0855, 0.3434]], "relaxed_in": "r²SCAN", "starting_structure": "a calculated one from the Materials Cloud three-dimensional crystals database, as copied in the data set Massive Atomic Diversity"}, "values": {"mean_charges_e": {"Ag": 0.65, "Si": 3.34, "O": -1.6}, "charges_of_unlike_sites_e": {"O1": -1.69, "O2": -1.47, "O3": -1.68}, "mean_basin_volumes_Å3": {"Ag": 18.8, "Si": 2.8, "O": 16.3}}, "ground_state": {"method": "r²SCAN", "program": "our DFT code", "energy_above_hull_meV_per_atom": 40, "magnetic_order": "none"}, "run_times": {"this_property": ["Our DFT code, r²SCAN single point with Bader charges (36 atoms, 80 k-points): 24 s on 16 vCPUs (AMD EPYC)."]}}